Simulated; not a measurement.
{"formula": "Ni3Sn4", "space_group": "C2/m", "property": "dilute substitutional solute", "of": {"solute": "Ti"}, "method": {"name": "r²SCAN supercell, relaxed in a fixed cell and corrected for its strain", "program": "dft", "known_error": "In pure non-magnetic metals, plain r²SCAN missed 22 measured heats of solution by 0.13 eV on average and up to 0.5, 32 changes of volume by 0.6 Å³ and up to 3.8, with transition metals' the worst, and 18 bindings with a vacancy by 0.07 eV and up to 0.2, and all three heats at saturation were 0.3 to 0.7 eV too high; no compound was checked."}, "notes": ["One atom of Ti took the place of one of Sn or Ni in a supercell of 56 atoms that repeats every 9.6 Å, and the atoms were relaxed in the fixed cell. Each of four unlike sites was calculated.", "No site between the atoms was calculated. Each relaxation kept its starting symmetry, so a lower form with less would have been missed. Zero-point motion and the entropy of vibrations are left out.", "An element's sites are numbered in the order in which the structure lists them.", "The values leave out spin–orbit coupling.", "The remaining notes are on the crystal's structure and ground state.", "r²SCAN puts grey tin, the reference for Sn, about 0.1 eV per atom too far below white tin, the metal (against the real difference in Mehl et al., arXiv:2010.07168). So a metal's formation energy can be about 0.1 eV too high for each Sn atom, as our fit to measured intermetallics also finds, with a wide scatter. That changes its energy above the hull only where elemental Sn is a competing phase."], "values": {"replaces": "Sn", "site": ["Sn", "4i", 0.1722, 0, 0.8126], "heat_of_solution_from_its_element_eV": -0.11, "chemical_potential_of_the_replaced_atom_for_that_heat_from_its_element_eV": 0.0, "heat_of_solution_at_saturation_eV": 1.21, "change_of_volume_Å3_per_solute_atom": -5.0}, "structure": {"cell": {"a": 12.181, "b": 4.06, "c": 5.2, "beta": 105.09}, "sites": [["Ni", "2a", 0, 0, 0], ["Ni", "4i", 0.2154, 0, 0.3362], ["Sn", "4i", 0.1722, 0, 0.8126], ["Sn", "4i", 0.4274, 0, 0.6864]], "relaxed_in": "r²SCAN", "starting_structure": "a measured one from the Crystallography Open Database"}, "ground_state": {"method": "r²SCAN", "program": "dft", "energy_above_hull_meV_per_atom": 7, "magnetic_order": "none"}, "notes_on_the_results": {"notes": ["Its heat of solution on Sn1 is −0.11 eV, counted from ω-Ti (space group P6/mmm, lower in r²SCAN than its usual form), so dissolving it gives off heat. That is for the growth of the host that favours the solute most, with a chemical potential, counted from the element at 0 K, of 0.00 eV for Sn, in equilibrium with solid NiSn. It would be −0.09 eV on Sn2, 0.00 eV on Ni2 and 0.64 eV on Ni1, in the growth that favours each. At saturation the heat on Sn1 is 1.21 eV, with chemical potentials, counted from the elements at 0 K, of −1.32 eV for Ti and 0.00 eV for Sn, in equilibrium with solid NiSn and solid TiNiSn from the Materials Project. The higher that is, the less dissolves.", "Relaxing moves the nearest atoms: 5 Ni by between 0.08 Å inwards and 0.04 Å outwards. By the cell's stress and the host's bulk modulus, each atom of Ti would shrink the crystal by 5.0 Å³, or 28% of a mean atom's volume. The Ti has next to no moment."]}, "run_times": {"this_property": ["Choice of a supercell: 3 s on 16 vCPUs (AMD EPYC).", "r²SCAN single point, 11 runs: from 24 s (7 atoms, 1,440 k-points) to 4.2 min (56 atoms, 180 k-points) on 16 vCPUs, summing to 23 min.", "r²SCAN relaxation in a fixed cell, 8 runs (56 atoms, 18 k-points): from 38 s (5 steps) to 88 s (6 steps) on 16 vCPUs (AMD EPYC), summing to 8.3 min.", "Together these used 8.4 vCPU-hours.", "Its runs, timed or not, include those on the perfect crystal, but not any shared ones behind its elements' energies and its competing phases."]}}